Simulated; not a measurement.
{"formula": "CH8N10", "space_group": "P-1", "property": "Bader charges", "method": {"name": "r²SCAN+rVV10, with Bader's analysis of the density", "program": "our DFT code", "known_error": "In our tests on over 100 crystals, our DFT code's and VASP's mean charges of an element differed by 0.01 e in the median, and by about 0.3 e at most, in perchlorates, where our DFT code's match a calculation with all the electrons."}, "notes": ["Sites are numbered by element in the order of the structure's list, and are given only where an element's atoms differ by 0.05 e or more.", "A Bader charge is not an oxidation state: in a salt it's usually smaller, and in an alloy it also counts how the atoms share the space.", "Our own script averages the atoms' charges, and gives any maximum of the density on a bond between two like atoms of a non-metal or metalloid to those atoms.", "The remaining notes are on the crystal's structure and ground state.", "In a crystal of molecules, the gap in r²SCAN+rVV10 was typically 35 to 45% narrower than by G₀W₀ in our tests."], "structure": {"cell": {"a": 6.068, "b": 7.525, "c": 8.459, "alpha": 70.12, "beta": 85.81, "gamma": 69.84}, "sites": [["C", "2i", 0.0318, 0.2267, 0.4507], ["H", "2i", 0.0235, 0.7606, 0.7882], ["H", "2i", 0.1651, 0.0911, 0.8158], ["H", "2i", 0.2154, 0.3044, 0.7359], ["H", "2i", 0.224, 0.6311, 0.4277], ["H", "2i", 0.3199, 0.6238, 0.6226], ["H", "2i", 0.3459, 0.9674, 0.2455], ["H", "2i", 0.3625, 0.0891, 0.5625], ["H", "2i", 0.3731, 0.191, 0.1996], ["N", "2i", 0.0887, 0.1647, 0.3176], ["N", "2i", 0.1225, 0.2234, 0.7169], ["N", "2i", 0.1898, 0.6683, 0.5333], ["N", "2i", 0.1955, 0.1809, 0.5684], ["N", "2i", 0.1972, 0.6757, 0.9881], ["N", "2i", 0.274, 0.8132, 0.0036], ["N", "2i", 0.284, 0.5097, 0.1163], ["N", "2i", 0.3288, 0.0807, 0.2909], ["N", "2i", 0.409, 0.7321, 0.142], ["N", "2i", 0.4148, 0.5444, 0.2118]], "relaxed_in": "r²SCAN+rVV10", "starting_structure": "a measured one from the Crystallography Open Database"}, "values": {"mean_charges_e": {"C": 1.81, "H": 0.46, "N": -0.55}, "charges_of_unlike_sites_e": {"H1": 0.51, "H2": 0.44, "H3": 0.41, "H4": 0.49, "H5": 0.51, "H6": 0.43, "H7": 0.49, "H8": 0.43, "N1": -0.93, "N2": -0.73, "N3": -1.34, "N4": -0.94, "N5": -0.17, "N6": -0.16, "N7": -0.13, "N8": -0.76, "N9": -0.17, "N10": -0.19}, "mean_basin_volumes_Å3": {"C": 4.3, "H": 3.1, "N": 13.8}}, "ground_state": {"method": "r²SCAN+rVV10", "program": "our DFT code", "energy_above_hull_meV_per_atom": 244, "magnetic_order": "none"}, "notes_on_the_results": {"notes": ["The remaining notes are on the crystal's structure and ground state.", "Its volume ends 6% smaller than in the measured structure from which it began. The calculation leaves out thermal and zero-point expansion."]}, "run_times": {"this_property": ["Our DFT code, r²SCAN+rVV10 single point with Bader charges (38 atoms, 120 k-points): 19 s on 16 vCPUs (AMD EPYC)."]}}